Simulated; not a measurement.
{"formula": "DyPt2Ge2", "space_group": "I4/mmm", "property": "plasma frequency and Fermi velocity", "method": {"name": "r²SCAN", "program": "Our DFT code and BoltzTraP2 26.3.1", "known_error": "In our tests on 28 metals, its plasma frequencies missed the measured ones by 13% in the median and were mostly too high, most of all in the magnets Fe and FeSn, at 1.7 and 2.6 times the measured."}, "notes": ["BoltzTraP2 interpolated the bands from 210 irreducible k-points. The sums over the Fermi surface are at 300 K, without spin–orbit coupling. The plasma frequency is Drude's, unscreened. All electrons are taken to have one mean free path λ, which isn't calculated. Correlations that make electrons heavier are left out.", "The remaining notes are on the crystal's structure and ground state.", "A real form can lie above another if it is made at high pressure or temperature. DFT can also misrank two forms, as r²SCAN puts rutile above anatase, and hcp Co above bcc.", "Dy is calculated as trivalent, with its 4f electrons held in the core, so their moment and levels are left out. Its PAW file is pslibrary's, regenerated with an added f projector that was set by agreement with VASP.", "The ground state's values with spin–orbit coupling are our DFT code's without it, plus the changes that VASP finds in r²SCAN, since our DFT code can't add it with our PAW files that hold 4f electrons in the core."], "values": {"plasma_frequency_eV": 5.29, "rms_fermi_velocity_1e5_m_per_s": 6.42, "resistivity_times_mean_free_path_1e-16_ohm_m2": 12.1, "lowest_plasma_frequency_eV": 4.9, "highest_plasma_frequency_eV": 5.99, "resistivity_times_mean_free_path_along_best_axis_1e-16_ohm_m2": 10.2, "resistivity_times_mean_free_path_along_worst_axis_1e-16_ohm_m2": 13.4}, "structure": {"cell": {"a": 4.33, "c": 9.825}, "sites": [["Dy", "2a", 0, 0, 0], ["Pt", "4d", 0, 0.5, 0.25], ["Ge", "4e", 0, 0, 0.3766]], "relaxed_in": "r²SCAN", "starting_structure": "a calculated one from the Materials Project"}, "ground_state": {"method": "r²SCAN", "program": "our DFT code", "energy_above_hull_meV_per_atom": 89, "magnetic_order_without_4f_moments": "none"}, "notes_on_the_results": {"notes": ["The plasma frequency is 4.90 eV in the ab plane and 5.99 along c, with a root mean square of 5.29. On their own k-mesh, these sums have 0.48 states per eV and atom at the Fermi level.", "The resistivity times λ is 13.4 × 10⁻¹⁶ Ω m² in the ab plane and 10.2 along c, with a harmonic mean of 12.1.", "The remaining notes are on the crystal's structure and ground state.", "The crystal lies 89 meV per atom above another structure of this formula, one built by analogy with a form of LaPt₂Ge₂, in space group P2_1/c."]}, "run_times": {"this_property": ["Our DFT code, r²SCAN single point with band energies, 3 runs (5 atoms, 512 k-points): from 13 s (bands at 89 k-points) to 21 s (bands at 320 k-points) on 4 vCPUs (AMD EPYC), summing to 52 s.", "BoltzTraP2, band interpolation and Boltzmann transport, 2 runs (5 atoms, 4 bands): 8 s (89 irreducible k-points) and 9 s (210 irreducible k-points) on 4 vCPUs (AMD EPYC).", "Together these used 4.6 vCPU-minutes."]}}